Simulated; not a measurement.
{"property": "how strain changes a hop's barrier", "host": "zinc-blende BAs", "formula": "BAs", "defect": "an interstitial Ru", "symbol": "Ru_i", "method": "Plane-wave PAW DFT, in a supercell of 256 sites with one k-point away from Γ, Gaussian smearing of 0.01 eV and no symmetry, at 0 K and without vibrations, dispersion or spin–orbit coupling. The starts are the lowest form and the highest saddle of the lowest path for long-range travel that a search with elastic bands had found in r²SCAN, without strain and with an older build. r²SCAN relaxed the atoms to 0.005 eV/Å without strain, and to 0.01 at each strain of the series. The saddle, to twice those forces, came from a minimum-mode search that tested its curvature and order once but not its ends, and was mostly followed by relaxations across that mode and our own Newton steps along it. HSE06 and PBEsol each moved the atoms again, without strain. Each method has its own lattice and elastic constants, and its cutoff's middle is 450 eV in r²SCAN, 390 eV in HSE06 and 390 eV in PBEsol. Each relaxed cell was searched for lower electronic states, with an open shell's net spin held. A strained one starts from the unstrained structure and magnetic order, so another form may come lower under strain. Dipoles come from the stress less the perfect supercell's, averaged over the defect's own symmetry.", "known_error": "This kind missed its check against measurements. The main methods missed five measured migration volumes, all small, by 93% of their mean size on average. Only one was in a host with a gap, germanium, where r²SCAN has the right sign but over twice the size. No saddle's anisotropy was checked. A migration volume can depend on the supercell's size, mostly in oxides and Ge. In r²SCAN a larger supercell changed 13 of 77 migration volumes by over 10% and 0.5 Å³, with a median of 19% among those. Ten of them were among the 32 in oxides, and two among the five in Ge.", "definitions": "Strain and stress are positive in tension. The conventional cell's a lies along x and its b in the plane of x and y, and tensors are listed as xx, yy, zz, yz, xz and xy. The elastic dipole is minus the formation energy's slope in the strain, with the atoms' chemical potentials fixed. The relaxation volume is that energy's slope in the pressure, where 1 Å³ is 6.24 meV/GPa. It's the crystal's change of volume at a fixed number of sites. An atom's listed neighbours are only its nearest, and may leave out bonds that are over about a tenth longer. The barrier is the saddle's energy over the lowest form's, which needn't lie beside it, and leaves out the defect's formation. The migration dipole is the saddle's less the mean over the lowest form's orientations, and a positive migration volume means that pressure raises the barrier. Under biaxial strain the crystal is a film on the named plane with a free face, and under uniaxial stress a bar along the named direction with free sides, both by linear elasticity. Slopes are for the printed orientation under each equivalent plane or direction. The series takes at each sign the one that lowers the energy most, as if the defect could turn, and does so for the form and the saddle separately, so it gives the easiest copy of this hop, which needn't be enough for long-range travel. The barrier's slopes hold only while a strain splits the lowest form's orientations by less than kT.", "notes": ["This charge needn't be the stable one at a given Fermi level."], "host_crystal": {"space_group": "F-43m", "a_b_c_Å": {"r²SCAN": [4.785, 4.785, 4.785], "HSE06": [4.771, 4.771, 4.771], "PBEsol": [4.768, 4.768, 4.768]}, "volume_per_atom_Å3": {"r²SCAN": 13.69, "HSE06": 13.58, "PBEsol": 13.55}, "bulk_modulus_GPa": {"r²SCAN": 140, "HSE06": 146, "PBEsol": 140}, "elastic_constants_in_r²SCAN_GPa": {"C11": 289, "C12": 66, "C44": 157}, "band_gap_eV": {"r²SCAN": 1.38, "HSE06": 1.82, "PBEsol": 1.08}, "gap_under_pressure_meV_per_GPa": {"r²SCAN": -7.0, "HSE06": -6.7, "PBEsol": -7.1}}, "lowest_form": {"charge": 0, "net_spin_μB": 2, "structure_in_r²SCAN": {"point_group_within_0.04_Å": "-43m", "in_words": "One Ru lies between the sites, with 4 B at 2.18 Å and 6 As at 2.52 Å. The largest moments, in μB, are 1.01 on Ru, 0.11 on B, 0.11 on B and 0.11 on B.", "nearest_atoms_Å": ["Ru 0.00 0.00 0.00", "B 1.26 1.26 1.26", "B 1.26 -1.26 -1.26", "B -1.26 1.26 -1.26", "B -1.26 -1.26 1.26", "As 0.00 0.00 2.52", "As 0.00 0.00 -2.52", "As 0.00 -2.52 0.00", "As 2.52 0.00 0.00", "As -2.52 0.00 0.00", "As 0.00 2.52 0.00"]}, "Bader_charges_and_volumes_in_r²SCAN": "Ru -0.04 e and 14.0 Å³; the perfect host's As -0.21 e and 18.7 Å³; the perfect host's B +0.21 e and 8.7 Å³", "elastic_dipole_eV": {"r²SCAN": [14.0, 14.0, 14.0, 0.0, 0.0, 0.0], "HSE06": [14.2, 14.2, 14.2, 0.0, 0.0, 0.0], "PBEsol": [13.1, 13.1, 13.1, 0.0, 0.0, 0.0]}, "relaxation_volume_Å3": {"r²SCAN": 16.0, "HSE06": 15.6, "PBEsol": 15.0}}, "saddle": {"charge": 0, "net_spin_μB": 2, "structure_in_r²SCAN": {"point_group_within_0.04_Å": "1", "in_words": "One Ru lies between the sites, with 2 B at 2.06 to 2.10 Å, 1 As at 2.16 Å, 2 As at 2.40 to 2.43 Å, 1 B at 2.52 Å and 1 As at 2.65 Å. One As has 2 B at 1.93 to 2.02 Å and 1 Ru at 2.16 Å, and lies 0.64 Å from a site of As, which in the perfect crystal has 4 neighbours at a mean 2.07 Å. The host's other largest moves are B by 0.31 Å. The largest moments, in μB, are 0.83 on Ru and 0.36 on As.", "nearest_atoms_Å": ["As 0.47 0.34 -0.91", "Ru -0.47 -0.34 0.91", "B 1.60 1.68 -1.72", "B -0.96 -0.88 -1.65", "B -1.11 1.61 1.03", "B 1.52 -1.01 1.01", "As -2.36 0.37 2.22", "As 0.30 -2.25 2.20", "B -0.97 -0.88 3.32", "As -2.13 -2.04 -0.26"]}, "Bader_charges_and_volumes_in_r²SCAN": "Ru -0.12 e and 15.3 Å³; As -0.26 e and 18.3 Å³", "elastic_dipole_eV": {"r²SCAN": [17.3, 16.9, 23.6, -3.6, -5.2, -2.1], "HSE06": [18.0, 17.0, 22.1, -2.5, -6.1, -2.4], "PBEsol": [18.4, 17.2, 17.2, -1.6, -6.0, -2.4]}, "relaxation_volume_Å3": {"r²SCAN": 22.0, "HSE06": 21.0, "PBEsol": 20.1}}, "hop": {"largest_moves_between_its_ends": "Ru by (1.2, 1.2, 1.2) Å", "barrier_eV": {"r²SCAN": 2.07, "HSE06": 2.16, "PBEsol": 2.05}, "migration_dipole_eV": {"r²SCAN": [3.3, 2.8, 9.6, -3.6, -5.2, -2.1], "HSE06": [3.8, 2.8, 8.0, -2.5, -6.1, -2.4], "PBEsol": [5.2, 4.1, 4.1, -1.6, -6.0, -2.4]}, "migration_volume_Å3": {"r²SCAN": 6.0, "HSE06": 5.4, "PBEsol": 5.1}, "slopes_of_the_barrier": {"meV_per_%_of_biaxial_strain": {"(0 0 1)": {"r²SCAN": -17, "HSE06": -29, "PBEsol": -72}, "(0 1 0)": {"r²SCAN": -116, "HSE06": -104, "PBEsol": -72}, "(1 0 0)": {"r²SCAN": -109, "HSE06": -90, "PBEsol": -54}}, "meV_per_%_of_strain_under_uniaxial_stress": {"[1 1 0]": {"r²SCAN": 13, "HSE06": 11, "PBEsol": -11}, "[1 -1 0]": {"r²SCAN": -30, "HSE06": -39, "PBEsol": -60}, "[1 0 -1]": {"r²SCAN": -110, "HSE06": -113, "PBEsol": -97}, "[0 1 1]": {"r²SCAN": -17, "HSE06": -19, "PBEsol": -10}, "[0 1 -1]": {"r²SCAN": -90, "HSE06": -69, "PBEsol": -43}, "[1 0 1]": {"r²SCAN": -4, "HSE06": 11, "PBEsol": 26}}}, "classical_rates_with_an_assumed_prefactor_of_1e13_per_s": {"at_400_°C": {"log10_of_hops_per_s": {"r²SCAN": -2.5, "HSE06": -3.2, "PBEsol": -2.3}, "factor_at_1_GPa_of_pressure": {"r²SCAN": 0.53, "HSE06": 0.56, "PBEsol": 0.58}, "range_of_the_methods_in_decades": 0.9}}}, "agreement_of_the_methods": "Each of the defect's volumes and slopes has 3 methods. Of the 12 that aren't close to zero, they differ on the sign of 2 (the uniaxial slope for the barrier on [1 1 0] and the uniaxial slope for the barrier on [1 0 1]), and their range is a median 48% of the largest size.", "series_in_r²SCAN": {"hydrostatic_pressure": {"volume_change_%": [-1.5, 0.0, 1.5], "pressure_GPa": [2.18, 0.0, -2.04], "lowest_form": {"change_in_formation_energy_meV": [216, 0, -206], "mean_distance_from_Ru_to_its_4_nearest_B_Å": [2.171, 2.178, 2.185]}, "saddle": {"change_in_formation_energy_meV": [294, 0, -284], "mean_distance_from_Ru_to_its_2_nearest_B_Å": [2.076, 2.082, 2.089]}, "barrier_eV": [2.145, 2.066, 1.988]}, "biaxial_strain_on_(0 0 1)_unless_another_is_named": {"strain_%": [-2.0, -1.0, 0.0, 1.0, 2.0], "stress_GPa": [-7.02, -3.38, 0.0, 3.12, 6.01], "volume_change_per_unit_strain": 1.54, "lowest_form": {"change_in_formation_energy_meV": [450, 221, 0, -212, -417], "mean_distance_from_Ru_to_its_4_nearest_B_Å": [2.164, 2.171, 2.178, 2.186, 2.193]}, "saddle": {"plane": ["(0 0 1)", "(0 0 1)", null, "(0 1 0)", "(0 1 0)"], "change_in_formation_energy_meV": [453, 229, 0, -333, -667], "mean_distance_from_Ru_to_its_2_nearest_B_Å": [2.056, 2.069, 2.082, 2.085, 2.089]}, "barrier_eV": [2.069, 2.074, 2.066, 1.946, 1.817]}, "uniaxial_stress_along_[1 1 0]_unless_another_is_named": {"strain_%": [-1.0, 0.0, 1.0], "stress_GPa": [-3.29, 0.0, 3.1], "volume_change_per_unit_strain": 0.76, "lowest_form": {"change_in_formation_energy_meV": [104, 0, -109], "mean_distance_from_Ru_to_its_4_nearest_B_Å": [2.175, 2.178, 2.182]}, "saddle": {"direction": ["[1 1 0]", null, "[1 0 -1]"], "change_in_formation_energy_meV": [89, 0, -218], "mean_distance_from_Ru_to_its_2_nearest_B_Å": [2.084, 2.082, 2.083]}, "barrier_eV": [2.051, 2.066, 1.957]}}, "run_times": ["r²SCAN relaxation and search for lower states of the perfect supercell, in the DFT code (256 atoms): 276 s on 16 vCPUs (AMD EPYC).", "r²SCAN relaxation and search for lower states, in the DFT code (257 atoms): 288 s on 16 vCPUs (AMD EPYC).", "r²SCAN relaxations and searches for lower states under strain of the perfect supercell, in the DFT code, 5 runs (256 atoms): 385 to 2,230 s each on 16 vCPUs (AMD EPYC, Intel Xeon).", "r²SCAN relaxations and searches for lower states under strain, in the DFT code (257 atoms): 4,627 s on 16 vCPUs (Intel Xeon Platinum 8488C).", "r²SCAN saddle search and search for lower states, in the DFT code (257 atoms): 8,653 s on 16 vCPUs (AMD EPYC 9755).", "r²SCAN saddle searches and searches for lower states under strain, in the DFT code (257 atoms): 12,531 s on 16 vCPUs (AMD EPYC 9755).", "HSE06 relaxation and search for lower states of the perfect supercell, in the DFT code (256 atoms): 41 s on one H200.", "HSE06 relaxation and search for lower states, in the DFT code (257 atoms): 56 s on one H100.", "HSE06 saddle search and search for lower states, in the DFT code (257 atoms): 558 s on one H100.", "PBEsol relaxation and search for lower states of the perfect supercell, in the DFT code (256 atoms): 328 s on 16 vCPUs (AMD EPYC 9755).", "PBEsol relaxation and search for lower states, in the DFT code (257 atoms): 420 s on 16 vCPUs (AMD EPYC 9755).", "PBEsol saddle search and search for lower states, in the DFT code (257 atoms): 4,063 s on 16 vCPUs (Intel Xeon 6975P-C)."]}